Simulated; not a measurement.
{"formula": "Fe(SO4)2", "space_group": "R3", "property": "refractive index and optical absorption", "method": {"name": "r²SCAN+U by independent particles, moved to HSE06's gap, without excitons, local fields, phonons or spin–orbit coupling", "program": "dft", "known_error": "We have no test on magnets, and in our tests on 54 other crystals with direct gaps over 1.2 eV, it missed the refractive index measured below the gap by 3% on average."}, "notes": ["HSE06 can hold up moments and open a false gap in a compound that is really a metal, as many with one d electron or a mixed valence are.", "The onsets share the error of HSE06's gap. In our tests on 44 magnetic insulators of 3d metals, HSE06 missed the measured gap, mostly an edge of absorption, by 0.7 eV on average, and was usually too wide.", "Coordinates of k are in the reciprocal axes of the conventional cell.", "The remaining notes are on the crystal's structure and ground state.", "In our tests on oxides, the gap in r²SCAN with a U missed measured ones by 0.5 eV on average, and was about as often too wide as too narrow.", "r²SCAN+U can choose the wrong magnetic order, or give one to a crystal that really has none."], "caution": "Some of these results are doubtful; see the notes after them.", "structure": {"cell": {"a": 8.443, "c": 21.759}, "sites": [["Fe", "3a", 0, 0, 0], ["Fe", "3a", 0, 0, 0.2148], ["Fe", "3a", 0, 0, 0.4979], ["S", "9b", 0.0019, 0.7108, 0.6066], ["S", "9b", 0.0079, 0.2884, 0.1042], ["O", "9b", 0.0212, 0.2016, 0.1616], ["O", "9b", 0.0001, 0.8046, 0.5497], ["O", "9b", 0.0213, 0.201, 0.443], ["O", "9b", 0.0721, 0.2232, 0.0514], ["O", "9b", 0.0871, 0.5154, 0.428], ["O", "9b", 0.1554, 0.6988, 0.9323], ["O", "9b", 0.1581, 0.715, 0.3274], ["O", "9b", 0.1918, 0.7446, 0.6138]], "relaxed_in": "r²SCAN+U (U = 2.5 eV on Fe)", "starting_structure": "a calculated one from the Materials Project"}, "values": {"refractive_index_at_long_wavelengths": 2.7, "electronic_permittivity": 7.29, "refractive_index_at_589_nm": 1.56, "refractive_index_at_589_nm_by_polarisation": {"across c": 1.7, "along c": 1.24}, "birefringence_at_long_wavelengths": 0.795, "birefringence_at_589_nm": 0.464, "abbe_number": null, "onset_of_direct_absorption_at_1_per_μm_eV": 0.78, "onset_above_band_gap_eV": 0.01, "onset_of_direct_absorption_at_10_per_μm_eV": 0.79, "direct_absorption_at_589_nm_per_μm": 0.59, "efficiency_of_an_ideal_solar_cell_0.5_μm_thick_by_direct_absorption_percent": 21.7}, "ground_state": {"method": "r²SCAN+U", "program": "dft", "energy_above_hull_meV_per_atom": 104, "magnetic_order": "ferrimagnetic"}, "notes_on_the_results": {"notes": ["Every transition is moved up by 0.50 eV, which makes the least direct gap 0.78 eV, as in HSE06. That is also its band gap, to within 0.02 eV.", "The transition across r²SCAN+U's least direct gap, at a point near k = (0.26, 0.31, 0.07), is weak: its Kane energy 2|p|²/m is 0.02 eV, as a mean over polarisations (0.01 across c and 0.05 along c). No transition at that point up to 3.0 eV higher has a mean Kane energy of 1 eV. But absorption is strong just above that gap, so the transition across the least direct gap doesn't describe the edge.", "Up to 8 eV, the mean ε₂, smoothed by 0.1 eV, has 5 peaks, of which the lowest in energy and the most prominent are 13 at 0.9 eV, 3.1 at 3.3 eV, 1.1 at 4.9 eV and 1.3 at 6.1 eV.", "Light of 589 nm lies above the direct gap, so the index there is the real part of a complex one, which we haven't tested and which can change fast with the wavelength. The mean index rises by 0.7121 from 656 to 486 nm, for an Abbe number of 0.8, which doesn't count, since the crystal absorbs at or near those wavelengths.", "Sunlight (AM1.5G) offers 56.5 mA/cm² above the band gap of 0.77 eV, of which a film 500 nm thick on a mirror, with no reflection at its front, absorbs 48.7. With only the radiative loss of a perfect absorber with that gap, a film's efficiency would be 21.7%. That is as uncertain as the absorption near the edge.", "The shift exceeds the gap that it corrects, so the strength of the absorption near the edge is uncertain. Where that absorption is strong, the index is uncertain too, even at long wavelengths. In a magnet one shift for all transitions is crude, and those within an ion's own shell, which colour many such crystals, are missing."]}, "run_times": {"this_property": ["HSE06 single point with band energies, 5 runs (33 atoms, 16 k-points, spin-polarised): from 2.3 min (bands at 6 k-points) to 6.2 min (bands at 19 k-points) on 16 vCPUs (Intel Xeon), summing to 21 min.", "PBEsol+U single point, 2 runs (33 atoms, 9 k-points, spin-polarised): 19 to 21 s each on 4 vCPUs (Intel Xeon).", "PBEsol+U search for the lowest filling of the orbitals (33 atoms, 9 k-points, spin-polarised, light settings): 31 s on 4 vCPUs (Intel Xeon).", "r²SCAN+U single point with independent-particle optics (33 atoms, 98 k-points, 230 bands, k·p interpolation between the k-points, spin-polarised): 1.9 min on 16 vCPUs (Intel Xeon).", "r²SCAN+U single point with independent-particle optics (33 atoms, 98 k-points, 1 k-point for the optics, 53 empty bands, spin-polarised): 1.7 min on 16 vCPUs (Intel Xeon).", "Together these used 6.6 vCPU-hours."]}}